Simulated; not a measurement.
{"formula": "Ti10NiSnSb4", "space_group": "I422", "property": "Bader charges", "method": {"name": "r²SCAN, with Bader's analysis of the density", "program": "our DFT code", "known_error": "In our tests on over 100 crystals, our DFT code's and VASP's mean charges of an element differed by 0.01 e in the median, and by about 0.3 e at most, in perchlorates, where our DFT code's match a calculation with all the electrons."}, "notes": ["Sites are numbered by element in the order of the structure's list, and are given only where an element's atoms differ by 0.05 e or more.", "A Bader charge is not an oxidation state: in a salt it's usually smaller, and in an alloy it also counts how the atoms share the space.", "Our own script averages the atoms' charges, and gives any maximum of the density on a bond between two like atoms of a non-metal or metalloid to those atoms.", "Electrons between the atoms, as in an electride, count as an atom's unless the density has a maximum there.", "The values leave out spin–orbit coupling."], "values": {"mean_charges_e": {"Ti": 0.98, "Ni": -1.52, "Sn": -1.38, "Sb": -1.73}, "charges_of_unlike_sites_e": {"Ti1": 0.81, "Ti2": 1.02}, "mean_basin_volumes_Å3": {"Ti": 12.7, "Ni": 19.2, "Sn": 25.0, "Sb": 28.4}}, "structure": {"cell": {"a": 10.458, "c": 5.212}, "sites": [["Ti", "4c", 0, 0.5, 0], ["Ti", "16k", 0.0759, 0.2199, 0.2399], ["Ni", "2a", 0, 0, 0], ["Sn", "2b", 0, 0, 0.5], ["Sb", "8j", 0.1635, 0.6635, 0.25]], "relaxed_in": "r²SCAN", "starting_structure": "a calculated one, made by putting other elements into a structure from the Materials Project or the Crystallography Open Database and relaxing it with the learned potential PET-OMat"}, "ground_state": {"method": "r²SCAN", "program": "our DFT code", "energy_above_hull_meV_per_atom": 7, "magnetic_order": "none"}, "run_times": {"this_property": ["Our DFT code, r²SCAN single point with Bader charges (16 atoms, 320 k-points): 95 s on 4 vCPUs (AMD EPYC)."]}}